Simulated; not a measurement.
{"material": "amorphous SiO₂/largely crystalline HfO₂ with an oxide layer of 75% Nb and 25% B", "family": "dipole layers between amorphous silica and largely crystalline hafnia", "design": {"dopant": "Nb", "codopant": "B", "share": 25}, "added_cations_1e14_per_cm2": {"B": 1.81, "Nb": 5.44}, "method": "Learned potentials made this structure. NEP89 quenched the two films, and PET-MAD relaxed them, and then, with every mass set to 25 u, melted the middle of the stack at 5000 K, held it at 3200 K for 4.5 ps, cooled it to 1400 K in 9 ps and then to 100 K, and relaxed it. r²SCAN at 500 eV (PAW, Γ point, dipole correction) then relaxed it for up to 12 steps, towards 0.12 eV/Å. Atoms tagged 0 stayed where the potentials put them, and those tagged 2 moved as one body. The undoped stacks' and crystalline oxides' values were calculated beforehand in the DFT code, with the same PAW files. A threshold shift is the vacuum step of a blank, which is the same stack with a layer of HfO₂, less this stack's.", "check_against_measurements": "This method missed its check: for six elements, differences between mean shifts were 0.32 V off, where 0.25 was allowed and predicting no change gives 0.44. That supports a large change's direction, and not its size. The other quantities are unchecked. No measured shift was compared for B. No measured shift was compared for Nb.", "limits": "There is no silicon channel, gate metal or fixed charge, and the layer was put at the interface by hand. The potentials have no explicit long-range electrostatics. PET-MAD's energies favour large dipoles more than r²SCAN's do, so it probably exaggerates differences between layers. The slab's free faces can set its gap. The melt's height is fixed by an assumed volume for each oxide, which the added thickness mostly repeats.", "note": "This is one small glass. Its step scatters from glass to glass by 0.6 to 1.2 V, depending on the layer, so only the mean of many is a prediction. A state's shares are as the DFT code divides it among the atoms, and another division would give other shares.", "zero_of_the_shifts": "The blank only adds HfO₂ to HfO₂, which should shift nothing, yet its vacuum step lies 0.26 ± 0.05 V from that of the stack with no layer, for an unknown cause. So the zero of these shifts is unsure by about that much, and those from the blank were mostly more negative than the measured ones. This layer's mean shift is negative from the blank and positive from the stack with no layer, so the calculation doesn't show which way it moves a threshold.", "threshold_shift_of_all_cells_V": {"mean": -0.247, "standard_error": 0.063, "cells": 122, "mean_from_the_stack_with_no_layer": 0.011}, "r2SCAN": {"vacuum_step_hafnia_less_silica_eV": -1.55, "slab_gap_eV": 3.285, "highest_filled_state_shares": {"Si": 0.0, "O": 0.95, "Hf": 0.03, "Nb": 0.01, "B": 0.0}, "lowest_empty_state_shares": {"Si": 0.01, "O": 0.31, "Hf": 0.02, "Nb": 0.65, "B": 0.01}, "threshold_shift_V": -0.076, "largest_force_left_eV_per_angstrom": 0.074, "dopants": {"B": {"effective_coordination_number": 2.97, "oxygen_bond_angstrom": 1.369, "share_of_its_oxygens_on_Si": 0.17, "share_of_its_oxygens_on_Hf": 0.33}, "Nb": {"effective_coordination_number": 4.58, "oxygen_bond_angstrom": 1.925, "share_of_its_oxygens_on_Si": 0.2, "share_of_its_oxygens_on_Hf": 0.48}}, "Si_O_Si_bridges": 45, "oxygens_on_one_Si": 6, "O_O_bonds": 0}, "structure_from_the_learned_potentials": {"cell_angstrom": [10.5, 10.5, 30.0], "elements": "Si Si O O Si O O Si O Si Si Si O O O O Si Si O O O O Si O O O O O Si O Si O O O O O Si O Si O Si O O O O O O O O O Si O Si Si Si Si O Si O O O O O Si Si O O O O O O Si O O O O O O Hf O O O O O Hf O O Hf O Hf O O Hf O O O Hf Hf O Hf Hf O O Hf O O O O Hf Hf O Hf Hf Hf O O O O Hf O O O O O O O Hf O Hf Hf O O Hf O O O O Hf Hf Hf O Hf O O O O O O O O O Nb Nb O O Nb Nb O O O O O Nb O O B B Nb O O", "tags": "10011110111001011101001010100101101010011100011111101000111000010011101011221221211222222111112112122221121222212121111222111111212221212121112211111111111111111111111111", "positions_angstrom": [[4.902, 6.53, 13.248], [10.06, 7.42, 6.56], [2.42, 7.739, 7.698], [3.625, 8.278, 10.121], [8.535, 10.255, 13.391], [0.786, 3.475, 9.769], [6.481, 4.366, 10.763], [6.4, 3.985, 7.106], [5.582, 9.913, 10.71], [0.306, 1.911, 13.577], [6.826, 1.89, 12.426], [7.18, 6.887, 6.254], [9.618, 8.591, 7.612], [1.782, 1.173, 13.494], [2.889, 2.609, 8.622], [0.426, 9.52, 9.926], [10.253, 3.513, 10.996], [7.784, 4.511, 9.864], [6.654, 5.325, 6.164], [10.294, 4.9, 11.844], [2.307, 5.9, 5.903], [6.117, 7.909, 5.523], [5.111, 3.985, 11.479], [0.992, 3.598, 7.097], [4.02, 4.13, 10.313], [8.722, 7.001, 5.694], [8.617, 6.563, 13.089], [6.251, 1.048, 8.67], [8.091, 9.01, 7.977], [5.158, 7.692, 12.146], [3.432, 8.661, 8.548], [2.11, 0.743, 10.862], [10.46, 2.308, 12.046], [0.709, 1.144, 8.544], [5.328, 2.499, 12.135], [4.889, 4.062, 7.676], [9.328, 6.216, 11.683], [2.571, 5.163, 8.377], [4.986, 8.916, 6.148], [10.282, 7.439, 11.268], [1.531, 0.113, 9.472], [9.057, 9.702, 11.96], [0.806, 8.001, 5.656], [0.138, 6.085, 7.321], [6.625, 2.439, 6.525], [5.753, 2.499, 14.926], [7.343, 1.337, 10.979], [7.663, 3.062, 13.236], [8.826, 3.363, 10.275], [8.404, 5.938, 10.352], [4.488, 8.934, 11.358], [2.778, 10.134, 8.541], [10.421, 9.018, 11.379], [1.266, 2.675, 8.431], [3.678, 4.028, 8.743], [6.469, 0.862, 7.045], [3.959, 0.279, 16.148], [2.186, 0.07, 12.348], [4.758, 5.054, 12.625], [7.447, 4.266, 8.306], [7.717, 10.283, 6.989], [4.834, 8.659, 7.754], [3.55, 8.438, 5.461], [6.768, 0.216, 9.97], [1.484, 5.181, 7.151], [7.299, 7.582, 7.739], [0.296, 3.302, 14.487], [7.84, 9.59, 9.465], [7.112, 0.548, 13.328], [5.354, 0.035, 6.121], [1.079, 9.388, 12.445], [2.321, 7.546, 6.084], [2.493, 0.688, 20.818], [5.26, 5.82, 18.557], [3.651, 4.253, 24.487], [6.097, 7.747, 24.535], [7.688, 0.729, 20.894], [6.416, 5.995, 22.723], [7.533, 0.747, 23.003], [6.164, 6.517, 14.262], [3.696, 5.992, 22.527], [2.522, 7.785, 20.872], [0.514, 4.629, 17.086], [8.95, 9.495, 22.526], [7.534, 4.246, 23.009], [8.904, 7.747, 24.484], [3.65, 0.748, 24.478], [2.285, 7.744, 23.005], [6.092, 0.742, 24.528], [1.515, 7.698, 19.08], [4.987, 0.779, 20.683], [1.374, 0.232, 17.087], [9.022, 9.603, 20.457], [8.18, 7.728, 20.793], [8.898, 0.749, 24.479], [5.346, 9.577, 18.799], [8.729, 0.535, 17.111], [10.198, 5.995, 24.112], [2.638, 5.937, 18.864], [2.285, 4.246, 23.009], [4.95, 9.493, 24.107], [6.415, 2.497, 22.721], [1.17, 9.496, 22.725], [9.025, 2.393, 20.381], [6.397, 3.847, 16.946], [6.095, 4.242, 24.539], [10.224, 3.993, 20.203], [8.944, 2.5, 22.527], [4.947, 5.994, 24.115], [2.282, 0.747, 23.007], [3.695, 2.503, 22.528], [8.937, 5.854, 20.406], [7.536, 7.745, 23.008], [3.733, 2.42, 20.338], [1.166, 5.994, 22.718], [0.199, 9.179, 19.514], [3.9, 8.02, 17.081], [0.154, 6.312, 19.498], [1.301, 4.397, 19.07], [8.902, 4.253, 24.485], [3.698, 9.493, 22.522], [1.165, 2.496, 22.717], [2.077, 2.507, 19.017], [4.994, 7.655, 20.229], [2.55, 4.267, 20.834], [10.273, 0.828, 20.757], [1.134, 0.618, 19.161], [9.863, 1.557, 18.432], [10.197, 9.494, 24.114], [4.033, 5.877, 20.346], [0.847, 7.743, 24.535], [0.841, 0.747, 24.536], [4.947, 2.495, 24.114], [5.092, 4.077, 20.283], [0.845, 4.243, 24.535], [7.755, 4.249, 20.917], [3.654, 7.746, 24.477], [3.99, 9.472, 20.408], [10.196, 2.496, 24.112], [5.582, 7.74, 17.984], [2.176, 8.515, 14.97], [6.39, 0.755, 19.144], [6.421, 9.494, 22.715], [8.944, 5.997, 22.526], [3.541, 6.848, 14.029], [3.419, 3.122, 16.381], [9.725, 7.056, 15.824], [1.431, 6.173, 14.762], [0.973, 7.981, 17.14], [7.885, 5.55, 18.696], [8.048, 9.975, 18.749], [7.854, 7.179, 14.88], [0.066, 5.03, 15.399], [6.996, 7.568, 16.534], [7.468, 2.577, 19.058], [7.422, 3.365, 15.164], [2.663, 9.496, 16.57], [6.73, 0.861, 17.097], [8.145, 8.959, 14.314], [9.701, 0.751, 14.01], [4.835, 2.116, 18.532], [3.627, 9.827, 12.425], [6.53, 4.297, 18.785], [2.667, 9.526, 18.798], [9.573, 9.325, 16.538], [2.373, 7.204, 14.595], [10.255, 8.167, 16.504], [4.752, 2.045, 16.52], [8.599, 2.249, 15.888], [8.522, 5.035, 15.264]]}, "structure_after_r2SCAN": {"cell_angstrom": [10.5, 10.5, 30.0], "elements": "Si Si O O Si O O Si O Si Si Si O O O O Si Si O O O O Si O O O O O Si O Si O O O O O Si O Si O Si O O O O O O O O O Si O Si Si Si Si O Si O O O O O Si Si O O O O O O Si O O O O O O Hf O O O O O Hf O O Hf O Hf O O Hf O O O Hf Hf O Hf Hf O O Hf O O O O Hf Hf O Hf Hf Hf O O O O Hf O O O O O O O Hf O Hf Hf O O Hf O O O O Hf Hf Hf O Hf O O O O O O O O O Nb Nb O O Nb Nb O O O O O Nb O O B B Nb O O", "tags": "10011110111001011101001010100101101010011100011111101000111000010011101011221221211222222111112112122221121222212121111222111111212221212121112211111111111111111111111111", "positions_angstrom": [[4.96, 6.399, 13.178], [10.06, 7.42, 6.56], [2.42, 7.739, 7.698], [3.621, 8.244, 10.107], [8.554, 10.061, 13.344], [0.812, 3.452, 9.783], [6.539, 4.288, 10.774], [6.4, 3.985, 7.106], [5.602, 9.848, 10.683], [0.31, 1.728, 13.509], [6.858, 1.751, 12.42], [7.18, 6.887, 6.254], [9.618, 8.591, 7.612], [1.806, 1.046, 13.459], [2.889, 2.609, 8.622], [0.437, 9.471, 9.898], [10.259, 3.39, 10.99], [7.822, 4.442, 9.856], [6.654, 5.325, 6.164], [10.314, 4.754, 11.872], [2.307, 5.9, 5.903], [6.117, 7.909, 5.523], [5.165, 3.864, 11.449], [0.992, 3.598, 7.097], [4.068, 4.086, 10.298], [8.722, 7.001, 5.694], [8.714, 6.469, 13.038], [6.251, 1.048, 8.67], [8.091, 9.01, 7.977], [5.171, 7.571, 12.075], [3.432, 8.661, 8.548], [2.137, 0.675, 10.85], [10.449, 2.135, 11.983], [0.709, 1.144, 8.544], [5.366, 2.368, 12.081], [4.889, 4.062, 7.676], [9.428, 6.107, 11.639], [2.571, 5.163, 8.377], [4.986, 8.916, 6.148], [10.422, 7.294, 11.208], [1.521, 0.092, 9.46], [9.094, 9.476, 11.936], [0.806, 8.001, 5.656], [0.138, 6.085, 7.321], [6.625, 2.439, 6.525], [5.842, 2.207, 14.83], [7.398, 1.26, 10.961], [7.724, 2.882, 13.228], [8.853, 3.271, 10.226], [8.478, 5.853, 10.331], [4.522, 8.852, 11.333], [2.778, 10.134, 8.541], [10.488, 8.882, 11.337], [1.266, 2.675, 8.431], [3.678, 4.028, 8.743], [6.469, 0.862, 7.045], [4.091, -0.094, 16.057], [2.234, -0.037, 12.314], [4.824, 4.903, 12.616], [7.447, 4.266, 8.306], [7.717, 10.283, 6.989], [4.834, 8.659, 7.754], [3.55, 8.438, 5.461], [6.772, 0.181, 9.952], [1.484, 5.181, 7.151], [7.299, 7.582, 7.739], [0.301, 3.097, 14.421], [7.854, 9.568, 9.461], [7.139, 0.357, 13.25], [5.354, 0.035, 6.121], [1.144, 9.268, 12.394], [2.321, 7.546, 6.084], [2.565, 0.207, 20.706], [5.304, 5.332, 18.473], [3.72, 3.756, 24.36], [6.165, 7.251, 24.408], [7.746, 0.248, 20.767], [6.485, 5.499, 22.596], [7.602, 0.251, 22.876], [6.242, 6.42, 14.16], [3.764, 5.496, 22.4], [2.612, 7.278, 20.743], [0.557, 4.326, 16.99], [9.019, 8.998, 22.399], [7.602, 3.75, 22.882], [8.973, 7.251, 24.357], [3.719, 0.252, 24.351], [2.354, 7.248, 22.878], [6.16, 0.246, 24.401], [1.594, 7.23, 18.952], [5.054, 0.31, 20.55], [1.533, -0.139, 17.023], [9.082, 9.122, 20.314], [8.244, 7.252, 20.668], [8.967, 0.253, 24.352], [5.466, 9.086, 18.71], [8.816, 0.21, 16.978], [10.267, 5.498, 23.985], [2.691, 5.452, 18.73], [2.354, 3.75, 22.882], [5.018, 8.997, 23.98], [6.484, 2.001, 22.594], [1.239, 8.999, 22.598], [9.103, 1.913, 20.248], [6.434, 3.431, 16.902], [6.164, 3.746, 24.412], [10.274, 3.538, 20.092], [9.012, 2.004, 22.4], [5.016, 5.497, 23.988], [2.35, 0.251, 22.88], [3.763, 2.007, 22.401], [9.013, 5.389, 20.278], [7.605, 7.248, 22.881], [3.8, 1.947, 20.22], [1.234, 5.498, 22.591], [0.288, 8.7, 19.426], [3.999, 7.594, 16.969], [0.226, 5.861, 19.396], [1.355, 3.923, 18.948], [8.971, 3.756, 24.358], [3.766, 8.996, 22.395], [1.233, 1.999, 22.59], [2.153, 2.044, 18.923], [5.073, 7.174, 20.123], [2.603, 3.801, 20.714], [10.328, 0.341, 20.637], [1.211, 0.15, 19.068], [9.978, 1.17, 18.328], [10.266, 8.998, 23.987], [4.066, 5.42, 20.232], [0.915, 7.247, 24.408], [0.91, 0.251, 24.409], [5.016, 1.999, 23.986], [5.155, 3.617, 20.234], [0.914, 3.747, 24.408], [7.793, 3.774, 20.769], [3.723, 7.25, 24.35], [4.082, 8.998, 20.296], [10.264, 2.0, 23.984], [5.656, 7.252, 17.892], [2.194, 8.248, 14.89], [6.458, 0.294, 18.998], [6.49, 8.998, 22.588], [9.013, 5.501, 22.399], [3.616, 6.652, 13.988], [3.495, 2.731, 16.309], [9.824, 6.805, 15.695], [1.52, 5.883, 14.678], [1.083, 7.609, 17.041], [7.91, 5.124, 18.612], [8.177, 9.598, 18.597], [7.938, 6.982, 14.803], [0.109, 4.804, 15.325], [7.123, 7.219, 16.505], [7.56, 2.109, 18.919], [7.487, 3.13, 15.175], [2.806, 9.131, 16.495], [6.804, 0.449, 16.958], [8.174, 8.812, 14.335], [9.725, 0.556, 13.959], [4.929, 1.704, 18.441], [3.682, 9.743, 12.415], [6.586, 3.83, 18.79], [2.766, 9.06, 18.703], [9.768, 9.058, 16.429], [2.423, 6.941, 14.525], [10.396, 7.876, 16.39], [4.859, 1.694, 16.406], [8.676, 2.014, 15.882], [8.558, 4.818, 15.191]]}, "run_times": ["melt and quench of 2 cells with the learned potential PET-MAD, 64 runs (170 atoms): 2,084 to 5,626 s each on 4 vCPUs (AMD EPYC, Intel Xeon).", "r²SCAN relaxation, 126 runs (170 atoms): 123 to 1,141 s each on 16 vCPUs (AMD EPYC, Intel Xeon).", "HSE06 single point, 4 runs (170 atoms): 560 to 1,243 s each on 16 vCPUs (Intel Xeon)."]}